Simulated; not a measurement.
{"series": "Ions by the loss of NH2 from Al(NH2)X, in the gas", "what_changes": "the ligand X", "about": "These values are gathered from the members' own records, and the series may have further members that aren't given here. A pair of members is compared in the methods that have both. The methods disagree on it if two put it in opposite orders, each by more than any stated margin, and it's otherwise too close to tell if one is within that margin. Signs are counted likewise. A percentage is null where the mean size is within the margin. Agreement between methods doesn't show that they're right.", "quantities": [{"quantity": "the threshold at 0 K of dissociative attachment, with the electron on what is lost, in eV", "methods_and_checks": ["A threshold is the least energy that an electron has to bring for the parts at rest, with no barrier or resonance calculated, and a negative one means that the step gives out energy. Single points in PySCF, in a triple-zeta basis with diffuse functions (quadruple zeta for CCSD(T)), on ωB97X-D3(BJ) structures, with a shared spin–orbit shift and, unless the value is vertical, zero-point energy. A member may never have been made. Each ion has the lowest form that any start reached. Other isomers weren't searched for, and may lie lower. Thresholds of attachment aren't checked against measurements."], "members": [{"member": "e⁻ + AlH(NH2) → AlH + NH2⁻ (X = H)", "ωB97M-V": 2.25, "PBE0-D3(BJ)": 2.58, "r²SCAN-D4": 2.73, "B2GP-PLYP-D3(BJ)": 2.46, "CCSD(T)": 2.33}, {"member": "e⁻ + AlMe(NH2) → AlMe + NH2⁻ (X = Me)", "ωB97M-V": 2.17, "PBE0-D3(BJ)": 2.49, "r²SCAN-D4": 2.61, "B2GP-PLYP-D3(BJ)": 2.36, "CCSD(T)": 2.22}, {"member": "e⁻ + AlF(NH2) → AlF + NH2⁻ (X = F)", "ωB97M-V": 1.48, "PBE0-D3(BJ)": 1.85, "r²SCAN-D4": 1.99, "B2GP-PLYP-D3(BJ)": 1.73, "CCSD(T)": 1.61}, {"member": "e⁻ + AlCl(NH2) → AlCl + NH2⁻ (X = Cl)", "ωB97M-V": 1.63, "PBE0-D3(BJ)": 1.98, "r²SCAN-D4": 2.12, "B2GP-PLYP-D3(BJ)": 1.85, "CCSD(T)": 1.74}, {"member": "e⁻ + Al(NH2)2 → Al(NH2) + NH2⁻ (X = NH2, amido)", "ωB97M-V": 1.8, "PBE0-D3(BJ)": 2.13, "r²SCAN-D4": 2.25, "B2GP-PLYP-D3(BJ)": 2.02, "CCSD(T)": 1.9}], "agreement": {"margin": 0.05, "all methods": {"on_each_member's_sign": {"agree": 5, "disagree": 0}, "on_each_pair's_order": {"agree": 10, "disagree": 0}}, "PBE0-D3(BJ) against ωB97M-V": {"on_each_member's_sign": {"agree": 5, "disagree": 0}, "on_each_pair's_order": {"agree": 10, "disagree": 0}, "mean_difference": 0.34, "mean_absolute_difference_as_percent_of_the_mean_size": 18.2, "mean_absolute_difference_in_changes_between_members_as_percent_of_their_mean_size": 5.8}, "r²SCAN-D4 against ωB97M-V": {"on_each_member's_sign": {"agree": 5, "disagree": 0}, "on_each_pair's_order": {"agree": 10, "disagree": 0}, "mean_difference": 0.474, "mean_absolute_difference_as_percent_of_the_mean_size": 25.4, "mean_absolute_difference_in_changes_between_members_as_percent_of_their_mean_size": 8.7}, "B2GP-PLYP-D3(BJ) against ωB97M-V": {"on_each_member's_sign": {"agree": 5, "disagree": 0}, "on_each_pair's_order": {"agree": 10, "disagree": 0}, "mean_difference": 0.218, "mean_absolute_difference_as_percent_of_the_mean_size": 11.7, "mean_absolute_difference_in_changes_between_members_as_percent_of_their_mean_size": 6.3}, "CCSD(T) against ωB97M-V": {"on_each_member's_sign": {"agree": 5, "disagree": 0}, "on_each_pair's_order": {"agree": 10, "disagree": 0}, "mean_difference": 0.094, "mean_absolute_difference_as_percent_of_the_mean_size": 5.0, "mean_absolute_difference_in_changes_between_members_as_percent_of_their_mean_size": 9.1}}}, {"quantity": "the threshold at 0 K of dissociative ionisation, in eV", "methods_and_checks": ["A threshold is the least energy that an electron has to bring for the parts at rest, with no barrier or resonance calculated, and a negative one means that the step gives out energy. Single points in PySCF, in a triple-zeta basis with diffuse functions (quadruple zeta for CCSD(T)), on ωB97X-D3(BJ) structures, with a shared spin–orbit shift and, unless the value is vertical, zero-point energy. A member may never have been made. Each ion has the lowest form that any start reached. Other isomers weren't searched for, and may lie lower. The check that follows covers only the members that are marked as within it. On 16 measured thresholds of dissociative ionisation (of halomethanes, three hydrides and three carbonyls), ωB97M-V is off by a mean of 0.25 eV (2.1%), which passes the limit of 3% that was set beforehand, as do its trends."], "members": [{"member": "e⁻ + AlH(NH2) → AlH⁺ + NH2 + 2 e⁻ (X = H)", "ωB97M-V": 11.12, "PBE0-D3(BJ)": 11.25, "r²SCAN-D4": 11.27, "B2GP-PLYP-D3(BJ)": 11.21, "CCSD(T)": 11.34}, {"member": "e⁻ + AlMe(NH2) → AlMe⁺ + NH2 + 2 e⁻ (X = Me)", "ωB97M-V": 10.58, "PBE0-D3(BJ)": 10.67, "r²SCAN-D4": 10.7, "B2GP-PLYP-D3(BJ)": 10.68, "CCSD(T)": 10.8}, {"member": "e⁻ + AlF(NH2) → AlF⁺ + NH2 + 2 e⁻ (X = F)", "ωB97M-V": 11.91, "PBE0-D3(BJ)": 11.98, "r²SCAN-D4": 11.93, "B2GP-PLYP-D3(BJ)": 11.94, "CCSD(T)": 12.0}, {"member": "e⁻ + AlCl(NH2) → AlCl⁺ + NH2 + 2 e⁻ (X = Cl)", "ωB97M-V": 11.58, "PBE0-D3(BJ)": 11.65, "r²SCAN-D4": 11.62, "B2GP-PLYP-D3(BJ)": 11.63, "CCSD(T)": 11.71}, {"member": "e⁻ + Al(NH2)2 → Al(NH2)⁺ + NH2 + 2 e⁻ (X = NH2, amido)", "ωB97M-V": 10.95, "PBE0-D3(BJ)": 11.01, "r²SCAN-D4": 10.98, "B2GP-PLYP-D3(BJ)": 11.0, "CCSD(T)": 11.1}], "agreement": {"margin": 0.05, "all methods": {"on_each_member's_sign": {"agree": 5, "disagree": 0}, "on_each_pair's_order": {"agree": 10, "disagree": 0}}, "PBE0-D3(BJ) against ωB97M-V": {"on_each_member's_sign": {"agree": 5, "disagree": 0}, "on_each_pair's_order": {"agree": 10, "disagree": 0}, "mean_difference": 0.084, "mean_absolute_difference_as_percent_of_the_mean_size": 0.7, "mean_absolute_difference_in_changes_between_members_as_percent_of_their_mean_size": 4.9}, "r²SCAN-D4 against ωB97M-V": {"on_each_member's_sign": {"agree": 5, "disagree": 0}, "on_each_pair's_order": {"agree": 10, "disagree": 0}, "mean_difference": 0.072, "mean_absolute_difference_as_percent_of_the_mean_size": 0.6, "mean_absolute_difference_in_changes_between_members_as_percent_of_their_mean_size": 10.6}, "B2GP-PLYP-D3(BJ) against ωB97M-V": {"on_each_member's_sign": {"agree": 5, "disagree": 0}, "on_each_pair's_order": {"agree": 10, "disagree": 0}, "mean_difference": 0.064, "mean_absolute_difference_as_percent_of_the_mean_size": 0.6, "mean_absolute_difference_in_changes_between_members_as_percent_of_their_mean_size": 5.5}, "CCSD(T) against ωB97M-V": {"on_each_member's_sign": {"agree": 5, "disagree": 0}, "on_each_pair's_order": {"agree": 10, "disagree": 0}, "mean_difference": 0.162, "mean_absolute_difference_as_percent_of_the_mean_size": 1.4, "mean_absolute_difference_in_changes_between_members_as_percent_of_their_mean_size": 10.6}}}, {"quantity": "the threshold at 0 K of dissociative attachment, with the electron on what remains, in eV", "methods_and_checks": ["A threshold is the least energy that an electron has to bring for the parts at rest, with no barrier or resonance calculated, and a negative one means that the step gives out energy. Single points in PySCF, in a triple-zeta basis with diffuse functions (quadruple zeta for CCSD(T)), on ωB97X-D3(BJ) structures, with a shared spin–orbit shift and, unless the value is vertical, zero-point energy. A member may never have been made. Each ion has the lowest form that any start reached. Other isomers weren't searched for, and may lie lower. Thresholds of attachment aren't checked against measurements."], "members": [{"member": "e⁻ + AlH(NH2) → AlH⁻ + NH2 (X = H)", "ωB97M-V": 2.87, "PBE0-D3(BJ)": 2.8, "r²SCAN-D4": 2.83, "B2GP-PLYP-D3(BJ)": 2.99, "CCSD(T)": 2.84}, {"member": "e⁻ + AlCl(NH2) → AlCl⁻ + NH2 (X = Cl)", "ωB97M-V": 2.29, "PBE0-D3(BJ)": 2.25, "r²SCAN-D4": 2.33, "B2GP-PLYP-D3(BJ)": 2.4, "CCSD(T)": 2.32}], "agreement": {"margin": 0.05, "all methods": {"on_each_member's_sign": {"agree": 2, "disagree": 0}, "on_each_pair's_order": {"agree": 1, "disagree": 0}}, "PBE0-D3(BJ) against ωB97M-V": {"on_each_member's_sign": {"agree": 2, "disagree": 0}, "on_each_pair's_order": {"agree": 1, "disagree": 0}, "mean_difference": -0.055, "mean_absolute_difference_as_percent_of_the_mean_size": 2.1, "mean_absolute_difference_in_changes_between_members_as_percent_of_their_mean_size": 5.2}, "r²SCAN-D4 against ωB97M-V": {"on_each_member's_sign": {"agree": 2, "disagree": 0}, "on_each_pair's_order": {"agree": 1, "disagree": 0}, "mean_difference": 0.0, "mean_absolute_difference_as_percent_of_the_mean_size": 1.6, "mean_absolute_difference_in_changes_between_members_as_percent_of_their_mean_size": 13.8}, "B2GP-PLYP-D3(BJ) against ωB97M-V": {"on_each_member's_sign": {"agree": 2, "disagree": 0}, "on_each_pair's_order": {"agree": 1, "disagree": 0}, "mean_difference": 0.115, "mean_absolute_difference_as_percent_of_the_mean_size": 4.5, "mean_absolute_difference_in_changes_between_members_as_percent_of_their_mean_size": 1.7}, "CCSD(T) against ωB97M-V": {"on_each_member's_sign": {"agree": 2, "disagree": 0}, "on_each_pair's_order": {"agree": 1, "disagree": 0}, "mean_difference": 0.0, "mean_absolute_difference_as_percent_of_the_mean_size": 1.2, "mean_absolute_difference_in_changes_between_members_as_percent_of_their_mean_size": 10.3}}}]}